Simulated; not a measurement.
{"formula": "Nb2Fe3Zn", "space_group": "P6_3/mmc", "property": "relaxed structure and formation energy", "method": {"name": "r²SCAN", "program": "dft", "known_error": "On magnetic metals in our tests, it missed measured formation enthalpies by 0.08 eV per atom and volumes by 2% on average. Its competing phases and elements may have used any of our builds. Put on one zero, their energies agreed within 0.13 meV per atom in nine of ten, but about one magnetic run in fifty ended in another state."}, "notes": ["A learned potential took the relaxation's first steps, and DFT finished it. No distortion of lower symmetry was looked for, except any that an order of spins or orbitals brings, so the crystal may be unstable against one.", "The hull is built from a list of measured and predicted phases of these elements, in the same method. Most of those were relaxed by a learned potential and then loosely by DFT, which in a few left the potential's cell as it was.", "In our tests the cohesive energies of 22 transition metals missed by 0.4 eV per atom on average, and a compound carries its elements' errors in proportion.", "The states at the Fermi level are averaged over about 0.1 eV.", "The formation energy is relative to bcc Nb, ferromagnetic bcc Fe and hcp Zn.", "r²SCAN puts the magnetic metals Cr, Fe and Co too low in energy beside many of their compounds, so one that has been made can seem unstable, most of all where that element is among its competing phases. In our tests, the formation energies of CoSb, Co₂P, Zr₂Co, HfCo₂, FeGe, FeSi and Cr₃Si lay about 0.1 to 0.2 eV per atom above measured ones, but those of Pt's alloys with Cr or Fe (CrPt₃, FePt, FePt₃ and Fe₃Pt) lay about as far below.", "r²SCAN can give a metal moments that are too large, or that the real one lacks, and can choose the wrong order."], "structure": {"cell": {"a": 4.857, "c": 8.087}, "sites": [["Nb", "4f", "1/3", "2/3", 0.0619], ["Fe", "6h", 0.8293, 0.6586, 0.25], ["Zn", "2a", 0, 0, 0]], "relaxed_in": "r²SCAN", "before_relaxation": {"source": "a calculated one from the Alexandria database", "space_group": "P6_3/mmc", "cell": {"a": 4.847, "c": 8.055}, "sites": [["Nb", "4f", "1/3", "2/3", 0.0638], ["Fe", "6h", 0.8279, 0.6558, 0.25], ["Zn", "2a", 0, 0, 0]]}}, "values": {"formation_energy_eV_per_atom": -0.058, "energy_above_hull_meV_per_atom": 22, "cohesive_energy_eV_per_atom": 4.78, "band_gap_eV": 0.0, "states_at_fermi_level_per_eV_per_atom": 0.84, "unenhanced_sommerfeld_coefficient_mJ_per_K2_per_mol_of_atoms": 1.98, "density_g_per_cm3": 8.42, "volume_Å3_per_atom": 13.76, "magnetic_order": "antiferromagnetic", "kind_of_order_is_decided_in_this_method": true, "net_moment_μB_per_formula_unit": 0.0, "dimensions_of_bonding": 3, "is_polar": false, "nearest_neighbours_Å": {"Fe–Fe": 2.37, "Fe–Zn": 2.48, "Nb–Zn": 2.85}, "neighbours": {"Nb": "3 Zn at 2.85 Å, 9 Fe at 2.87 Å and 4 Nb (3 at 2.98 and 1 at 3.04 Å)", "Fe": "4 Fe (2 at 2.37 and 2 at 2.49 Å), 2 Zn at 2.48 Å and 6 Nb at 2.87 Å [icosahedron]", "Zn": "6 Fe at 2.48 Å and 6 Nb at 2.85 Å [icosahedron]"}, "lowest_mixture_of_other_formulas": [{"formula": "NbFe5", "space_group": "F-43m", "share_of_atoms": 0.435, "formation_energy_eV_per_atom": -0.019, "structure_is_from": "Alexandria"}, {"formula": "Nb6Zn7", "space_group": "R-3m", "share_of_atoms": 0.309, "formation_energy_eV_per_atom": -0.204, "structure_is_from": "the Materials Project"}, {"formula": "Nb6Fe7", "space_group": "R-3m", "share_of_atoms": 0.256, "formation_energy_eV_per_atom": -0.033, "structure_is_from": "the Materials Project"}], "energy_above_that_mixture_meV_per_atom": 22}, "notes_on_the_results": {"notes": ["Another structure of this formula, one from our own calculations in space group P-3m1, lies 96 meV per atom above the crystal."]}, "run_times": {"relaxation_and_ground_state": ["The learned potential PET-OMat, first guess at the structure, which DFT may not use (12 atoms): 14 s on 4 vCPUs (AMD EPYC).", "r²SCAN single point, 3 runs (12 atoms, spin-polarised): from 21 s (75 k-points) to 56 s (320 k-points, light settings) on 4 vCPUs (AMD EPYC), summing to 1.9 min.", "r²SCAN relaxation, 3 runs (12 atoms, 320 k-points, spin-polarised): from 17 s (5 steps) to 43 s (6 steps) on 16 vCPUs (AMD EPYC), summing to 79 s.", "r²SCAN single point, 5 runs (12 atoms, light settings): from 10 s (320 k-points) to 24 s (320 k-points, spin-polarised) on 4 vCPUs (AMD EPYC), summing to 93 s.", "r²SCAN single point, 16 runs (spin-polarised): from 10 s (24 atoms, 160 k-points, light settings) to 28 s (12 atoms, 320 k-points, light settings) on 16 vCPUs (AMD EPYC), summing to 4.8 min.", "r²SCAN single point with band energies (12 atoms, 600 k-points, bands at 128 k-points, spin-polarised): 32 s on 16 vCPUs (AMD EPYC).", "Together these used 2.0 vCPU-hours."]}}